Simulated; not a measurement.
{"formula": "CoNb2Se4S2", "space_group": "C2/m", "property": "Bader charges", "method": {"name": "r²SCAN+rVV10, with Bader's analysis of the density", "program": "our DFT code", "known_error": "In our tests on over 100 crystals, our DFT code's and VASP's mean charges of an element differed by 0.01 e in the median, and by about 0.3 e at most, in perchlorates, where our DFT code's match a calculation with all the electrons."}, "notes": ["Sites are numbered by element in the order of the structure's list, and are given only where an element's atoms differ by 0.05 e or more.", "A Bader charge is not an oxidation state: in a salt it's usually smaller, and in an alloy it also counts how the atoms share the space.", "Our own script averages the atoms' charges, and gives any maximum of the density on a bond between two like atoms of a non-metal or metalloid to those atoms.", "Electrons between the atoms, as in an electride, count as an atom's unless the density has a maximum there.", "The remaining notes are on the crystal's structure and ground state.", "Without a U, r²SCAN+rVV10 can turn an insulating sulfide or selenide with moments into a metal, as r²SCAN did GaV₄S₈ in our tests, though most such metals had no gap in HSE06 either.", "r²SCAN+rVV10 can give a metal moments that are too large, or that the real one lacks, and can choose the wrong order."], "caution": "The crystal's structure or ground state is in some doubt; see the notes after the results.", "values": {"mean_charges_e": {"Co": 0.55, "Nb": 1.71, "Se": -0.61, "S": -0.77}, "charges_of_unlike_sites_e": {"Se1": -0.57, "Se2": -0.65}, "mean_basin_volumes_Å3": {"Co": 12.5, "Nb": 12.7, "Se": 25.6, "S": 22.9}}, "structure": {"cell": {"a": 12.403, "b": 3.331, "c": 10.046, "beta": 116.2}, "sites": [["Co", "2a", 0, 0, 0], ["Nb", "4i", 0.327, 0, 0.7187], ["Se", "4i", 0.0042, 0, 0.7701], ["Se", "4i", 0.3415, 0, 0.4557], ["S", "4i", 0.1964, 0, 0.1145]], "relaxed_in": "r²SCAN+rVV10", "starting_structure": "a calculated one from the Open Quantum Materials Database"}, "ground_state": {"method": "r²SCAN+rVV10", "program": "our DFT code", "energy_above_hull_meV_per_atom": 76, "magnetic_order": "antiferromagnetic", "kind_of_order_is_decided_in_this_method": false}, "notes_on_the_results": {"notes": ["The remaining notes are on the crystal's structure and ground state.", "The magnetic order is undecided, since the lowest states are too close to rank with confidence."]}, "run_times": {"this_property": ["Our DFT code, r²SCAN+rVV10 single point with Bader charges (18 atoms, 270 k-points, spin-polarised): 86 s on 16 vCPUs (AMD EPYC)."]}}